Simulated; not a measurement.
{"formula": "PdSe2", "space_group": "Pbca", "property": "dilute substitutional solute", "of": {"solute": "Si"}, "method": {"name": "r²SCAN+rVV10 supercell, relaxed in a fixed cell and corrected for its strain", "program": "dft", "known_error": "In pure non-magnetic metals, plain r²SCAN missed 22 measured heats of solution by 0.13 eV on average and up to 0.5, 32 changes of volume by 0.6 Å³ and up to 3.8, with transition metals' the worst, and 18 bindings with a vacancy by 0.07 eV and up to 0.2, and all three heats at saturation were 0.3 to 0.7 eV too high; no compound was checked."}, "notes": ["One atom of Si took the place of one of Se or Pd in a supercell of 48 atoms that repeats every 11.3 Å, and the atoms were relaxed in the fixed cell. Each of two unlike sites was calculated.", "No site between the atoms was calculated. Each relaxation kept its starting symmetry, so a lower form with less would have been missed. Zero-point motion and the entropy of vibrations are left out.", "The remaining notes are on the crystal's structure and ground state.", "A real form can lie above another if it is made at high pressure or temperature. DFT can also misrank two forms, as r²SCAN puts rutile above anatase, and hcp Co above bcc."], "caution": "Some of these results are doubtful; see the notes after them.", "structure": {"cell": {"a": 5.772, "b": 5.899, "c": 7.706}, "sites": [["Pd", "4a", 0, 0, 0], ["Se", "8c", 0.1116, 0.1186, 0.4063]], "relaxed_in": "r²SCAN+rVV10", "starting_structure": "a measured one from the Crystallography Open Database"}, "values": {"replaces": "Se", "heat_of_solution_from_its_element_eV": 0.24, "chemical_potential_of_the_replaced_atom_for_that_heat_from_its_element_eV": -0.19, "heat_of_solution_at_saturation_eV": 1.39, "change_of_volume_Å3_per_solute_atom": -4.3}, "ground_state": {"method": "r²SCAN+rVV10", "program": "dft", "energy_above_hull_meV_per_atom": 9, "magnetic_order": "none"}, "notes_on_the_results": {"notes": ["Its heat of solution on Se is 0.24 eV, counted from Si (space group Fd-3m). That is for the growth of the host that favours the solute most, with a chemical potential, counted from the element at 0 K, of −0.19 eV for Se, in equilibrium with solid PdSe from the Materials Project. It would be 1.24 eV on Pd, in the growth that favours each. At saturation the heat on Se is 1.39 eV, with chemical potentials, counted from the elements at 0 K, of −1.14 eV for Si and −0.19 eV for Se, in equilibrium with solid PdSe from the Materials Project and solid PdSiSe₃ from OQMD. The higher that is, the less dissolves.", "Relaxing moves the nearest atoms: 1 Se by 0.16 Å inwards; 2 Pd by 0.12 Å inwards on average. By the cell's stress and the host's bulk modulus, each atom of Si would shrink the crystal by 4.3 Å³, or 20% of a mean atom's volume. No moment was put on the solute.", "Only the neutral solute was calculated. The host's bands only touch or overlap slightly, so the real crystal may have a gap, and a charged solute may then cost less.", "The remaining notes are on the crystal's structure and ground state.", "The crystal lies 9 meV per atom above another structure of this formula, one built by analogy with a form of PtSe₂, in space group P-3m1.", "The ground state's bands, in r²SCAN+rVV10, touch or overlap only slightly, and that functional can close a real gap."]}, "run_times": {"this_property": ["Choice of a supercell: 2 s on 16 vCPUs (Intel Xeon).", "r²SCAN+rVV10 single point, 7 runs: from 14 s (12 atoms, 500 k-points) to 3.5 min (48 atoms, 5×5×5 k-mesh) on 16 vCPUs (AMD EPYC), summing to 9.4 min.", "r²SCAN+rVV10 relaxation in a fixed cell, 4 runs (48 atoms, 16 k-points): from 75 s to 3.8 min (both of those: 7 steps) on 16 vCPUs, summing to 9.4 min.", "Together these used 5.0 vCPU-hours.", "Its runs, timed or not, include those on the perfect crystal, but not any shared ones behind its elements' energies and its competing phases."]}}